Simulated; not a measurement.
{"material": "HfO2 with Al on 6.25% of the cation sites, Gd on 6.25% of the cation sites and compensating vacancies on 3.12% of the O sites, stress-free", "series": ["HfO2 with 2 X on cation sites, 2 Gd on cation sites and 2 anion vacancies, in a cell of 32 formula units, stress-free: the element X changes", "HfO2 with 2 Al on cation sites, 2 X on cation sites and 2 anion vacancies, in a cell of 32 formula units, stress-free: the element X changes", "Fluorite oxides with 2 Al on cation sites, 2 Gd on cation sites and 2 anion vacancies, in a cell of 32 formula units, stress-free: the host changes", "HfO2 with n Al on cation sites, n Gd on cation sites and n anion vacancies, in a cell of 32 formula units, stress-free: the number n changes"], "method": "Plane-wave PAW DFT in our DFT code, with static nuclei, in a neutral periodic cell of 32 formula units, Hf28Al2Gd2O62. Structures were searched with the learned potential PET-MAD, which also proposed the steps, and relaxed on r²SCAN+rVV10's forces at the k-point (¼, ¼, ¼). Values in r²SCAN, PBEsol and LDA are each relaxed again in that functional, on its own lattice, and HSE06's are single points on the r²SCAN+rVV10 structures. Energies, gaps and charges are taken on four k-points that include Γ, after a search for lower electronic states, which also tries spin in the main method, and in the others if the gap is narrow. A gap is between the last filled and the first empty level there, a defect's included. The smooth cutoff is centred at 570 eV, or 510 eV in HSE06. The cell's edges are free and its angles held. The polar phase's long axis is a, its polar and spacer layers alternate along b, and its polar axis is c. Space groups are those of the pure oxides. The starting state was tested for a plateau by relaxing its atoms further, towards 0.001 eV/Å, and then its cell if they moved, and any fall of over 0.5 meV per formula unit was kept. The reversed states and any minimum on a route weren't tested so. The cations are in one fixed quasi-random arrangement. The 4f shell of Gd is held in the core. Coordinations are Hoppe's effective ones, with their weighted bond lengths. The dopants' and vacancies' sites aren't searched again in the reversed state, so it can differ in energy. Uniform reversal is a climbing elastic band on which the rows of anions along c are held in step, as is the ions' net shift along a and b. The atoms are otherwise free. A barrier is its top over the starting state. That top wasn't tested for a second unstable direction, so a lower way may lie beside it. The polarisation is half the charge that a reversal moves along c, by Berry phases. Those phases, and the images' and the reversed state's energies, are at (¼, ¼, ¼). The steepest slope is the field along c at which the band's own path would run downhill throughout. Nothing is relaxed in a field, so it only estimates the intrinsic coercive field. Real films switch by nuclei and moving walls, at lower fields. The free path holds no atoms, and its barrier depends on the cell's size. It was searched with PET-MAD, on which its way between the saddles rests. The other methods have only the saddle that is highest in the main one.", "known_errors": ["The checks against measurements give mean differences, for r²SCAN+rVV10 unless another method is named. Our marks were set beforehand. A value's is in brackets, and changes between compositions or stresses have to be within 50% of their size, with 80% going the right way.", "The polarisation by the tetragonal route, against spontaneous ones inferred from Y-doped HfO2 films: 12% off on 3 values (mark 20%). This met our marks.", "That polarisation, against √3 times the remanent one of (111) HfO2 films with Ce, Y or Zr: 2.1 times as large on 5 values (mark 20%); the changes are 46% off; 2 of 2 go the right way. This missed our marks. A remanent value counts only the part of a film that is polar and switches.", "The steepest slope of a uniform reversal's energy against its polarisation, on the route where it's least, against the coercive fields along c of (111) HfO2 films with Ce, Y or Zr: 7.7 times as large on 5 values (mark 50%). This missed our marks. Films switch by nuclei and moving walls.", "Barriers have no measured values. Other dopants weren't checked, nor the effects of vacancies or strain.", "VASP's r²SCAN+rVV10 differs by 4% on 22 barriers (of 74 meV per formula unit on average).", "In undoped crystals, on 24 barriers (of 106 meV per formula unit on average), the differences from the RPA are 5% for r²SCAN+rVV10, 7% for r²SCAN, 5% for PBEsol, 9% for LDA and 12% for HSE06.", "The free path is searched twice, the second time harder, and the lower sound one is kept. ", "Our DFT code warns that the Berry phases' mesh is coarse, but 2×2×4 k-points changed 15 polarisations by 0.3% at most.", "Another quasi-random arrangement of the dopants changed 48 uniform barriers by 11% on average, and 37 meV per formula unit at most."], "doubts": ["Some of these results are doubtful; see the notes after them."], "starting_state": {"r²SCAN+rVV10": {"a_b_c_A": [5.196, 5.057, 5.057], "volume_per_cation_site_A3": 33.22, "by_element": {"Al": {"coordination": 4.6, "bond_A": 1.863, "bader_charge_e": 2.59}, "Hf": {"coordination": 6.5, "bond_A": 2.123, "bader_charge_e": 2.72}, "Gd": {"coordination": 7.0, "bond_A": 2.334, "bader_charge_e": 2.22}, "O": {"coordination": 3.2, "bond_A": 2.111, "bader_charge_e": -1.39}}, "mean_anion_shifts_from_fluorite_A": {"tetragonal_along_a": 0.295, "polar_along_c": 0.148, "antipolar_along_c": 0.184}}, "gap_eV": {"r²SCAN+rVV10": 4.65, "HSE06": 5.79}}, "uniform_reversal": {"by the tetragonal structure": {"motion": "The threefold oxygens go back through their fluorite sites, and the same layers end polar.", "no_band_to_a_reversed_state": "In r²SCAN+rVV10 the reversed state relaxed to a structure nearer to the tetragonal phase. It ended 0.32 Å rms from the pure tetragonal phase, with 2 atoms over 0.7 Å from its sites, and 24% of the way to the polar phase.", "r²SCAN+rVV10": {"tetragonal_minimum": "a distorted one, in which only 43% of the Hf and Zr that could have eight bonds keep them", "anions'_mean_travel_against_the_cations_A": 0.182, "effective_charge_of_an_anion_over_that_travel_e": -2.02, "images": {"charge_switched_uC_per_cm2": [0.0, 4.4, 9.6, 14.6, 21.0, 27.6, 34.4], "energy_meV_per_formula_unit": [0.0, 3.8, 8.2, 9.8, 5.9, -4.0, -9.7], "largest_force_left_eV_per_A": 0.07}}, "top": {"r²SCAN+rVV10": {"a_b_c_A": [5.158, 5.074, 5.052], "volume_per_cation_site_A3": 33.06, "by_element": {"Al": {"coordination": 4.4, "bond_A": 1.863, "bader_charge_e": 2.59}, "Hf": {"coordination": 6.4, "bond_A": 2.124, "bader_charge_e": 2.73}, "Gd": {"coordination": 7.2, "bond_A": 2.343, "bader_charge_e": 2.22}, "O": {"coordination": 3.2, "bond_A": 2.109, "bader_charge_e": -1.39}}, "mean_anion_shifts_from_fluorite_A": {"tetragonal_along_a": 0.26, "polar_along_c": 0.064, "antipolar_along_c": 0.09}}, "gap_eV": {"r²SCAN+rVV10": 4.7, "HSE06": 5.82}}}, "with the layers changing roles": {"motion": "The spacer layers turn polar as the polar ones turn into spacers. Halfway is the Pbcn structure, or the tetragonal one where the antipolar shift vanishes.", "barrier_meV_per_formula_unit": {"r²SCAN+rVV10": 36.5, "r²SCAN": 34.8, "PBEsol": 34.3, "HSE06": 34.4}, "polarisation_uC_per_cm2": {"r²SCAN+rVV10": 33.1, "r²SCAN": 31.9, "PBEsol": 34.0}, "steepest_slope_as_a_field_there_and_back_MV_per_cm": {"r²SCAN+rVV10": [6.9, 4.4], "r²SCAN": [9.2, 4.1], "PBEsol": [6.7, 4.1]}, "reversed_state's_energy_meV_per_formula_unit": {"r²SCAN+rVV10": 28.5, "r²SCAN": 26.7, "PBEsol": 26.9}, "antipolar_shift_near_halfway_A": {"r²SCAN+rVV10": 0.08, "r²SCAN": 0.08, "PBEsol": 0.07}, "r²SCAN+rVV10": {"anions'_mean_travel_against_the_cations_A": 0.36, "effective_charge_of_an_anion_over_that_travel_e": -1.97, "images": {"charge_switched_uC_per_cm2": [0.0, 2.2, 4.9, 8.1, 12.1, 15.9, 20.3, 25.4, 30.7, 35.8, 40.3, 44.9, 48.5, 52.1, 55.5, 58.4, 61.2, 63.7, 66.3], "energy_meV_per_formula_unit": [0.0, 1.3, 5.1, 9.2, 12.7, 16.1, 19.4, 23.0, 25.9, 29.5, 32.9, 35.0, 36.3, 36.5, 35.9, 34.2, 31.7, 29.6, 28.5], "largest_force_left_eV_per_A": 0.08}}, "top": {"r²SCAN+rVV10": {"a_b_c_A": [5.203, 5.075, 5.045], "volume_per_cation_site_A3": 33.31, "by_element": {"Al": {"coordination": 4.3, "bond_A": 1.868, "bader_charge_e": 2.59}, "Hf": {"coordination": 6.3, "bond_A": 2.116, "bader_charge_e": 2.73}, "Gd": {"coordination": 7.5, "bond_A": 2.348, "bader_charge_e": 2.22}, "O": {"coordination": 3.1, "bond_A": 2.104, "bader_charge_e": -1.39}}, "mean_anion_shifts_from_fluorite_A": {"tetragonal_along_a": 0.288, "polar_along_c": -0.126, "antipolar_along_c": 0.129}}, "gap_eV": {"r²SCAN+rVV10": 4.42, "HSE06": 5.53}}}, "across the cation planes": {"motion": "The threefold oxygens go on through a plane of cations, by the Pbcm structure. That moves charge the opposite way to the other two routes.", "barrier_meV_per_formula_unit": {"r²SCAN+rVV10": 165.8, "r²SCAN": 175.5, "PBEsol": 158.2, "HSE06": 189.0}, "polarisation_uC_per_cm2": {"r²SCAN+rVV10": 85.2, "r²SCAN": 85.2, "PBEsol": 84.2}, "steepest_slope_as_a_field_there_and_back_MV_per_cm": {"r²SCAN+rVV10": [16.1, 13.8], "r²SCAN": [16.4, 15.1]}, "reversed_state's_energy_meV_per_formula_unit": {"r²SCAN+rVV10": 25.3, "r²SCAN": 24.2, "PBEsol": 22.8}, "no_field": "In PBEsol the band takes another way, or is too irregular for one.", "r²SCAN+rVV10": {"anions'_mean_travel_against_the_cations_A": 0.909, "effective_charge_of_an_anion_over_that_travel_e": -2.01, "images": {"charge_switched_uC_per_cm2": [0.0, 8.7, 16.7, 25.1, 35.1, 45.7, 59.1, 74.8, 93.0, 110.1, 125.3, 137.9, 149.1, 157.3, 164.3, 170.3], "energy_meV_per_formula_unit": [0.0, 9.8, 30.7, 54.7, 86.1, 113.2, 147.5, 162.3, 165.9, 156.3, 131.3, 107.3, 78.0, 55.3, 36.6, 25.3], "largest_force_left_eV_per_A": 0.06}}, "top": {"r²SCAN+rVV10": {"a_b_c_A": [5.243, 4.958, 5.036], "volume_per_cation_site_A3": 32.73, "by_element": {"Al": {"coordination": 4.8, "bond_A": 1.899, "bader_charge_e": 2.59}, "Hf": {"coordination": 6.2, "bond_A": 2.114, "bader_charge_e": 2.71}, "Gd": {"coordination": 6.5, "bond_A": 2.304, "bader_charge_e": 2.19}, "O": {"coordination": 3.1, "bond_A": 2.095, "bader_charge_e": -1.38}}, "mean_anion_shifts_from_fluorite_A": {"tetragonal_along_a": 0.357, "polar_along_c": 0.646, "antipolar_along_c": 0.636}}, "gap_eV": {"r²SCAN+rVV10": 3.94, "HSE06": 5.01}}}}, "easiest_uniform_route": {"r²SCAN+rVV10": "with the layers changing roles", "r²SCAN": "with the layers changing roles", "PBEsol": "with the layers changing roles", "HSE06": "with the layers changing roles"}, "lowest_free_path_found": {"search": "PET-MAD relaxed 8 paths, towards 2 reversed states. The one that was kept, by its r²SCAN+rVV10 top, began as the route with the layers changing roles, taken as a moving front. It has 1 high summit in PET-MAD, of which r²SCAN+rVV10 refined 1.", "barrier_meV_per_formula_unit": {"r²SCAN+rVV10": 28.7, "HSE06": 27.1}, "PET-MAD": {"deepest_well_on_the_way_under_both_polar_states_meV_per_formula_unit": 4}, "r²SCAN+rVV10": {"barrier_eV_per_cell": 0.92, "barrier_over_the_lowest_uniform_one": 0.79, "rows_of_oxygen_at_the_top": {"under a fifth of the way": 0, "on their way": 3, "over four fifths of the way": 13}}, "top": {"r²SCAN+rVV10": {"a_b_c_A": [5.218, 5.065, 5.049], "volume_per_cation_site_A3": 33.36, "by_element": {"Al": {"coordination": 4.7, "bond_A": 1.897, "bader_charge_e": 2.59}, "Hf": {"coordination": 6.4, "bond_A": 2.117, "bader_charge_e": 2.72}, "Gd": {"coordination": 7.1, "bond_A": 2.335, "bader_charge_e": 2.21}, "O": {"coordination": 3.2, "bond_A": 2.108, "bader_charge_e": -1.39}}, "mean_anion_shifts_from_fluorite_A": {"tetragonal_along_a": 0.317, "polar_along_c": -0.184, "antipolar_along_c": 0.198}}, "gap_eV": {"r²SCAN+rVV10": 4.24, "HSE06": 5.35}}}, "changes": {"from": "HfO2, stress-free", "the barrier to uniform reversal with the layers changing roles, in meV per formula unit": "Not compared, as the two cases' bands pass by different structures halfway.", "the barrier to uniform reversal across the cation planes, in meV per formula unit": {"r²SCAN+rVV10": -1.9, "r²SCAN": -6.5, "PBEsol": -12.3, "HSE06": -11.1, "methods_agree_on_the_sign": "too close to tell among these, but the polar phase isn't kept in LDA"}, "the barrier on the lowest free path found, in meV per formula unit": {"r²SCAN+rVV10": -32.2, "methods_agree_on_the_sign": "yes among these, but the polar phase isn't kept in LDA, and there is no value in r²SCAN and PBEsol", "note": "The two paths lead to different reversed states, by different routes, which the methods can rank differently."}, "the polarisation that reverses across the cation planes, in μC/cm²": {"r²SCAN+rVV10": 17.0, "r²SCAN": 15.9, "PBEsol": 16.5, "methods_agree_on_the_sign": "yes among these, but the polar phase isn't kept in LDA"}}, "r²SCAN+rVV10_structure_at_the_top_with_the_layers_changing_roles": {"cell_A": [[10.407, 0.0, 0.0], [0.0, 10.15, 0.0], [0.0, 0.0, 10.09]], "fractional_positions": {"Al": "0.0039 0.0058 0.0049; 0.5103 0.5003 0.5248", "Hf": "0.0124 0.9923 0.5214; 0.9957 0.2487 0.2552; 0.9899 0.2490 0.7785; 0.0062 0.4989 0.0200; 0.0022 0.4904 0.5226; 0.9914 0.7538 0.2556; 0.9766 0.7483 0.7668; 0.2312 0.0121 0.2496; 0.2600 0.0168 0.7476; 0.2648 0.2678 0.0245; 0.2573 0.2588 0.5166; 0.2389 0.4976 0.7659; 0.2642 0.7533 0.0264; 0.2405 0.7427 0.5174; 0.5033 0.9949 0.0186; 0.5150 0.0049 0.5246; 0.4922 0.2566 0.2807; 0.4880 0.2625 0.7726; 0.5160 0.4859 0.0261; 0.5130 0.7272 0.2565; 0.7383 0.9898 0.2689; 0.7373 0.9976 0.7702; 0.7604 0.2475 0.0228; 0.7668 0.2503 0.5170; 0.7421 0.4846 0.2784; 0.7298 0.4965 0.7667; 0.7551 0.7543 0.0214; 0.7593 0.7563 0.5210", "Gd": "0.2500 0.5118 0.2773; 0.4903 0.7409 0.7523", "O": "0.1553 0.1422 0.1255; 0.0766 0.1008 0.3577; 0.1625 0.1071 0.6003; 0.0853 0.0809 0.8594; 0.1075 0.3850 0.1484; 0.1372 0.3629 0.4040; 0.0937 0.3659 0.6525; 0.1399 0.3666 0.8992; 0.1418 0.6405 0.1255; 0.0824 0.6245 0.3830; 0.1449 0.6055 0.6221; 0.0820 0.6204 0.8715; 0.1048 0.8918 0.1026; 0.1509 0.8732 0.3843; 0.1156 0.8655 0.6640; 0.4091 0.1344 0.1226; 0.3394 0.1276 0.3754; 0.4070 0.1236 0.6375; 0.3272 0.1587 0.8687; 0.3719 0.3764 0.1529; 0.4041 0.3805 0.4189; 0.3346 0.3541 0.6675; 0.3935 0.3959 0.8992; 0.4014 0.6302 0.1146; 0.3496 0.7003 0.3628; 0.3882 0.6012 0.6085; 0.3220 0.6466 0.8692; 0.3602 0.8811 0.1531; 0.3615 0.8831 0.5917; 0.3615 0.8973 0.8846; 0.6647 0.0984 0.1149; 0.5818 0.0937 0.3628; 0.6563 0.1222 0.6225; 0.5750 0.1023 0.8663; 0.6141 0.3565 0.1448; 0.6497 0.3416 0.3878; 0.5864 0.3846 0.6421; 0.6419 0.3554 0.8920; 0.6526 0.6132 0.1355; 0.5728 0.5746 0.3703; 0.6481 0.6192 0.6177; 0.5895 0.5982 0.8808; 0.6031 0.8588 0.1279; 0.6276 0.8496 0.3817; 0.6205 0.8796 0.6301; 0.6470 0.8655 0.8867; 0.9184 0.1304 0.1009; 0.8330 0.1384 0.3601; 0.9179 0.1405 0.6155; 0.8288 0.1478 0.8594; 0.8576 0.3750 0.1446; 0.8941 0.3815 0.3904; 0.8478 0.3833 0.6433; 0.8917 0.3873 0.8944; 0.9002 0.6316 0.1222; 0.8281 0.6402 0.3691; 0.8984 0.6373 0.6211; 0.8284 0.6445 0.8666; 0.8486 0.8694 0.1551; 0.8932 0.8804 0.3981; 0.8613 0.8856 0.6477; 0.9081 0.8866 0.9060"}}, "notes_on_the_results": {"doubts": ["The cell that is listed as the polar phase is strongly distorted, and lies 43% of the way to the tetragonal phase. The other energies count from it.", "In LDA, the polar phase relaxed to a structure nearer to the tetragonal phase. It ended 0.37 Å rms from the pure tetragonal phase, with 6 atoms over 0.7 Å from its sites, and 50% of the way to the polar phase.", "r²SCAN+rVV10 found no saddle near the free path's top, which was only relaxed across PET-MAD's path, and wasn't relaxed in other functionals."]}, "run_times": ["tighter r²SCAN+rVV10 relaxations of the phases in our DFT code, 13 runs (94 atoms): 60 to 135 s each on 8 vCPUs (AMD EPYC 9755).", "one route's r²SCAN+rVV10 relaxations and elastic bands in our DFT code, with starts and steps from PET-MAD, 3 runs (94 atoms): 1,584 to 2,829 s each on 8 vCPUs (AMD EPYC 9755, Intel Xeon 6975P-C).", "a search for paths with PET-MAD, and its r²SCAN+rVV10 saddles in our DFT code, 2 runs (94 atoms): 840 to 1,060 s each on 16 vCPUs (Intel Xeon 6975P-C).", "r²SCAN+rVV10 single points in our DFT code, with a search for lower electronic states and Bader charges (94 atoms): 2,304 s on 8 vCPUs (AMD EPYC 9755).", "the phases, bands and saddle relaxed again in r²SCAN, in our DFT code, with steps from PET-MAD (94 atoms): 2,286 s on 8 vCPUs (Intel Xeon 6975P-C).", "tighter r²SCAN relaxations of the phases in our DFT code (94 atoms): 247 s on 8 vCPUs (AMD EPYC 9755).", "r²SCAN single points in our DFT code, with a search for lower electronic states (94 atoms): 677 s on 8 vCPUs (AMD EPYC 9755).", "the phases, bands and saddle relaxed again in PBEsol, in our DFT code, with steps from PET-MAD (94 atoms): 2,930 s on 8 vCPUs (AMD EPYC 9755).", "tighter PBEsol relaxations of the phases in our DFT code (94 atoms): 323 s on 8 vCPUs (AMD EPYC 9755).", "PBEsol single points in our DFT code, with a search for lower electronic states (94 atoms): 457 s on 8 vCPUs (Intel Xeon 6975P-C).", "the phases, bands and saddle relaxed again in LDA, in our DFT code, with steps from PET-MAD (94 atoms): 286 s on 8 vCPUs (AMD EPYC 9755).", "tighter LDA relaxations of the phases in our DFT code (94 atoms): 137 s on 8 vCPUs (AMD EPYC 9755).", "LDA single points in our DFT code, with a search for lower electronic states (94 atoms): 196 s on 8 vCPUs (AMD EPYC 9755).", "HSE06 single points in our DFT code, with a search for lower electronic states, 2 runs (94 atoms): 14 to 72 s each on one H100.", "r²SCAN+rVV10 single points in our DFT code, with a search for lower electronic states and Berry phases (94 atoms): 2,896 s on 8 vCPUs (AMD EPYC 9755).", "r²SCAN single points in our DFT code, with a search for lower electronic states and Berry phases (94 atoms): 2,871 s on 8 vCPUs (AMD EPYC 9755).", "PBEsol single points in our DFT code, with a search for lower electronic states and Berry phases (94 atoms): 2,024 s on 8 vCPUs (AMD EPYC 9755).", "r²SCAN+rVV10 single points in our DFT code, with a search for lower electronic states, 2 runs (94 atoms): 361 to 368 s each on 8 vCPUs (AMD EPYC 9755)."]}